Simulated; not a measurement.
{"formula": "Ca2Zn2Sn3", "space_group": "Cmcm", "property": "plasma frequency and Fermi velocity", "method": {"name": "r²SCAN", "program": "The DFT code and BoltzTraP2 26.3.1", "known_error": "In our tests on 28 metals, its plasma frequencies missed the measured ones by 13% in the median and were mostly too high, most of all in the magnets Fe and FeSn, at 1.7 and 2.6 times the measured."}, "notes": ["BoltzTraP2 interpolated the bands from 14938 irreducible k-points. The sums over the Fermi surface are at 300 K, without spin–orbit coupling. The plasma frequency is Drude's, unscreened. All electrons are taken to have one mean free path λ, which isn't calculated. Correlations that make electrons heavier are left out.", "The remaining notes are on the crystal's structure and ground state.", "r²SCAN puts grey tin, the reference for Sn, about 0.1 eV per atom too far below white tin, the metal (against the real difference in Mehl et al., arXiv:2010.07168). So a metal's formation energy can be about 0.1 eV too high for each Sn atom, as our fit to measured intermetallics also finds, with a wide scatter. That changes its energy above the hull only where elemental Sn is a competing phase."], "structure": {"cell": {"a": 4.82, "b": 20.297, "c": 7.121}, "sites": [["Ca", "4c", 0, 0.0427, 0.25], ["Ca", "4c", 0, 0.8435, 0.25], ["Zn", "8f", 0, 0.3043, 0.5632], ["Sn", "4c", 0, 0.2223, 0.25], ["Sn", "8f", 0, 0.4313, 0.0513]], "relaxed_in": "r²SCAN", "starting_structure": "a guess, made by putting other elements into a known structure and scaling its cell"}, "values": {"plasma_frequency_eV": 3.01, "rms_fermi_velocity_1e5_m_per_s": 5.66, "resistivity_times_mean_free_path_1e-16_ohm_m2": 35.4, "lowest_plasma_frequency_eV": 1.95, "highest_plasma_frequency_eV": 3.86, "resistivity_times_mean_free_path_along_best_axis_1e-16_ohm_m2": 22.9, "resistivity_times_mean_free_path_along_worst_axis_1e-16_ohm_m2": 58.9}, "ground_state": {"method": "r²SCAN", "program": "dft", "energy_above_hull_meV_per_atom": 81, "magnetic_order": "none"}, "notes_on_the_results": {"notes": ["The plasma frequency is 3.86 eV along a, 2.90 along b and 1.95 along c, with a root mean square of 3.01. On their own k-mesh, these sums have 0.27 states per eV and atom at the Fermi level.", "The resistivity times λ is 22.9 × 10⁻¹⁶ Ω m² along a, 41.7 along b and 58.9 along c, with a harmonic mean of 35.4."]}, "run_times": {"this_property": ["r²SCAN single point with band energies, 22 runs (14 atoms, 120 k-points): from 12 s (bands at 51 k-points) to 2.0 min (bands at 1,867 k-points) on 16 vCPUs (AMD EPYC), summing to 25 min.", "BoltzTraP2, band interpolation and Boltzmann transport, 5 runs (14 atoms, 7 bands): from 2 s (51 irreducible k-points) to 21 s (1,960 irreducible k-points) on 4 vCPUs (Intel Xeon), summing to 37 s.", "BoltzTraP2, band interpolation and Boltzmann transport, 2 runs (14 atoms, 7 bands): 97 s (5,544 irreducible k-points) and 16 min (14,938 irreducible k-points) on 32 vCPUs (Intel Xeon).", "Together these used 16 vCPU-hours."]}}